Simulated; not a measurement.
{"formula": "CaNi3Ga2", "space_group": "P6/mmm", "property": "electric field gradients and quadrupole couplings", "method": {"name": "r²SCAN", "program": "our DFT code", "known_error": "In our tests on 74 crystals, 83 quadrupole couplings of various elements lay typically 10% from the measured ones, and within 25% four times in five, though small ones can be far off."}, "notes": ["The gradients are for atoms at rest. Vzz is the tensor's principal value of largest size. A coupling is the size of eQVzz/h, for the isotope's tabulated quadrupole moment Q (Stone, IAEA, INDC(NDS)-0833, 2021).", "The gradient at Ni is less sure than the known error says. In our repeats of gradients over 0.3 × 10²¹ V/m² that passed our other checks, our DFT code's and VASP's sizes differed by over a quarter at 17 of 48 sites of Ni and 12 of 44 of Ir, against 4% of all others."], "caution": "Some of these results are doubtful; see the notes after them.", "values": {"sites": {"Ca": {"Vzz_1e21_V_per_m2": 1.44, "asymmetry": 0.0, "isotope": "43Ca", "quadrupole_coupling_size_MHz": 1.42, "highest_NQR_line_MHz": 0.305}, "Ni": {"Vzz_1e21_V_per_m2": 1.06, "asymmetry": 0.37, "isotope": "61Ni", "quadrupole_coupling_size_MHz": 4.16, "highest_NQR_line_MHz": 2.13}, "Ga": {"Vzz_1e21_V_per_m2": -8.04, "asymmetry": 0.0, "Vzz_axis": "along c", "isotope": "69Ga", "quadrupole_coupling_size_MHz": 33.2, "highest_NQR_line_MHz": 16.6}}}, "structure": {"cell": {"a": 5.219, "c": 3.763}, "sites": [["Ca", "1a", 0, 0, 0], ["Ni", "3g", 0.5, 0, 0.5], ["Ga", "2c", "1/3", "2/3", 0]], "relaxed_in": "r²SCAN", "starting_structure": "a calculated one from the Open Quantum Materials Database"}, "ground_state": {"method": "r²SCAN", "program": "our DFT code", "energy_above_hull_meV_per_atom": 0, "magnetic_order": "none"}, "notes_on_the_results": {"notes": ["By Löwdin's projections, Ga's p orbital along the axis of Vzz holds 0.96 electrons, and the two across it 0.82 each on average. These counts move charge from anions to cations, so they compare only between sites with like neighbours, and to about 0.03 electron. In our tests an imbalance of under 0.2 electron followed the gradient poorly.", "At Ca and Ni, a coarser mesh of k-points may change the gradient by up to a quarter, or by 0.04 × 10²¹ V/m² where it is small."]}, "run_times": {"this_property": ["Our DFT code, r²SCAN single point with electric field gradients, 2 runs (6 atoms): 18 s (2,448 k-points) and 36 s (5,632 k-points) on 4 vCPUs (AMD EPYC).", "Our DFT code, r²SCAN single point (6 atoms, 1,300 k-points): 17 s on 4 vCPUs (AMD EPYC).", "Together these used 4.7 vCPU-minutes."]}}